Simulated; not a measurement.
{"formula": "AgCuScF6", "space_group": "C2/c", "property": "refractive index and optical absorption", "method": {"name": "r²SCAN by independent particles, moved to HSE06's gap, without excitons, local fields, phonons or spin–orbit coupling", "program": "dft", "known_error": "We have no test on magnets, and in our tests on 54 other crystals with direct gaps over 1.2 eV, it missed the refractive index measured below the gap by 3% on average."}, "notes": ["The onsets share the error of HSE06's gap. In our tests on 44 magnetic insulators of 3d metals, HSE06 missed the measured gap, mostly an edge of absorption, by 0.7 eV on average, and was usually too wide.", "Coordinates of k are in the reciprocal axes of the conventional cell.", "The remaining notes are on the crystal's structure and ground state.", "r²SCAN can choose the wrong magnetic order, or give one to a crystal that really has none."], "caution": "Some of these results are doubtful; see the notes after them.", "values": {"refractive_index_at_long_wavelengths": 1.55, "electronic_permittivity": 2.41, "refractive_index_at_589_nm": 1.58, "refractive_index_at_589_nm_by_polarisation": {"at 44° from c": 1.51, "along b": 1.6, "at 46° from a": 1.62}, "birefringence_at_long_wavelengths": 0.084, "birefringence_at_589_nm": 0.109, "abbe_number": 22, "onset_of_direct_absorption_at_1_per_μm_eV": 3.48, "onset_above_band_gap_eV": 0.0, "onset_of_direct_absorption_at_10_per_μm_eV": 3.5, "direct_absorption_at_589_nm_per_μm": 0, "efficiency_of_an_ideal_solar_cell_0.5_μm_thick_by_direct_absorption_percent": 1.1}, "structure": {"cell": {"a": 5.603, "b": 9.138, "c": 10.1, "beta": 91.35}, "sites": [["Ag", "4a", 0, 0, 0], ["Cu", "4e", 0, 0.3321, 0.25], ["Sc", "4e", 0, 0.6704, 0.25], ["F", "8f", 0.1294, 0.491, 0.3542], ["F", "8f", 0.1575, 0.1879, 0.8695], ["F", "8f", 0.1822, 0.1855, 0.3462]], "relaxed_in": "r²SCAN", "starting_structure": "a calculated one from the Alexandria database"}, "ground_state": {"method": "r²SCAN", "program": "dft", "energy_above_hull_meV_per_atom": 60, "magnetic_order": "antiferromagnetic", "kind_of_order_is_decided_in_this_method": false}, "notes_on_the_results": {"notes": ["Every transition is moved up by 2.38 eV, which makes the least direct gap 3.48 eV, as in HSE06. That is also its band gap.", "The transition across r²SCAN's least direct gap, at the zone-boundary point k = (0, 1, 0.5), is weak: its Kane energy 2|p|²/m is 0.02 eV, as a mean over polarisations. No transition at that point up to 3.0 eV higher has a mean Kane energy of 1 eV. But absorption is strong just above that gap, so the transition across the least direct gap doesn't describe the edge.", "The polarisations' onsets lie close together: their spread, from where one reaches 1 per μm to where all do, is 0.01 eV.", "Up to 10 eV, the mean ε₂, smoothed by 0.1 eV, has 5 peaks, of which the lowest in energy and the most prominent are 0.94 at 3.6 eV, 1.2 at 3.9 eV, 0.90 at 7.3 eV and 1.3 at 8.8 eV.", "The shift exceeds the gap that it corrects, so the strength of the absorption near the edge is uncertain. Where that absorption is strong, the index is uncertain too, even at long wavelengths. In a magnet one shift for all transitions is crude, and those within an ion's own shell, which colour many such crystals, are missing.", "The remaining notes are on the crystal's structure and ground state.", "The crystal's relaxation began in space group P-31c with 18 atoms in the primitive cell, and didn't keep that symmetry.", "The magnetic order is undecided, since the lowest states are too close to rank with confidence.", "The gap depends on the order: in r²SCAN and on the same k-points, another state, with a net moment of 1.0 μB per formula unit, has a gap that is 0.08 eV narrower.", "Against the structure on which the magnetic orders were first compared, the lowest one's relaxation strains the crystal by up to 4.1% and shifts atoms by up to 0.18 Å.", "Without a U, the gap in r²SCAN of a compound with moments on an open d shell can be several times too narrow."]}, "run_times": {"this_property": ["HSE06 single point with band energies (18 atoms, 30 k-points, bands at 6 k-points, spin-polarised): 58 s on 16 vCPUs (AMD EPYC).", "r²SCAN single point with independent-particle optics (18 atoms, 180 k-points, 157 bands, k·p interpolation between the k-points, spin-polarised): 2.5 min on 16 vCPUs (AMD EPYC).", "r²SCAN single point with independent-particle optics (18 atoms, 180 k-points, 1 k-point for the optics, 34 empty bands, spin-polarised): 1.8 min on 16 vCPUs (AMD EPYC).", "Together these used 84 vCPU-minutes."]}}